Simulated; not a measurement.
{"formula": "CuAlSnSe4", "space_group": "I-4", "property": "electronic permittivity and Born charges", "method": {"name": "HSE06 perturbation theory, with the ions held, on the structure from r²SCAN+rVV10", "program": "dft", "known_error": "In our tests of HSE06 on 19 crystals without moments, the electronic permittivity was typically 2% from the measured one, and at worst 35% too low."}, "notes": ["The indices and the reflectance, at normal incidence, hold well below the gap and above the vibrations, and the polarisability is by Clausius and Mossotti's relation. A single permittivity is a mean over directions, and the single index and the reflectance follow from the mean electronic permittivity. The principal indices are listed lowest first, and the birefringence is their spread.", "Tensors have x along a and y in the plane of a and b, and a Born tensor is that of the atom at its site's listed position, with a row for each direction of the field.", "The structure's stability wasn't tested in HSE06.", "The values leave out spin–orbit coupling.", "The remaining notes are on the crystal's structure and ground state.", "r²SCAN+rVV10 puts Cu's and Ag's filled d levels too high, so such a compound's gap is typically 0.6 to 1.1 eV too narrow, and can close."], "caution": "Some of these results are doubtful; see the notes after them.", "structure": {"cell": {"a": 5.561, "c": 11.12}, "sites": [["Cu", "2a", 0, 0, 0], ["Al", "2b", 0, 0, 0.5], ["Sn", "2c", 0, 0.5, 0.25], ["Se", "8g", 0.2257, 0.2719, 0.6244]], "relaxed_in": "r²SCAN+rVV10", "starting_structure": "a calculated one from the Materials Project"}, "values": {"electronic_permittivity": 7.25, "refractive_index": 2.69, "principal_refractive_indices": [2.671, 2.671, 2.734], "birefringence": 0.063, "reflectance_below_the_gap": 0.21, "electronic_polarisability_Å3_per_formula_unit": 27.7, "electronic_permittivity_tensor": [[7.14, 0, 0], [0, 7.14, 0], [0, 0, 7.48]], "born_charges_e": [{"site": "Cu", "mean": 0.8, "tensor": [[0.89, 0.08, 0], [-0.08, 0.89, 0], [0, 0, 0.63]]}, {"site": "Al", "mean": 2.52, "tensor": [[2.46, 0.99, 0], [-0.99, 2.46, 0], [0, 0, 2.63]]}, {"site": "Sn", "mean": 3.02, "tensor": [[2.76, -0.1, 0], [0.1, 2.76, 0], [0, 0, 3.54]]}, {"site": "Se", "mean": -1.59, "tensor": [[-1.81, -0.46, -0.69], [0.02, -1.25, 0.04], [-0.6, -0.06, -1.7]]}]}, "ground_state": {"method": "r²SCAN+rVV10", "program": "dft", "energy_above_hull_meV_per_atom": 11, "magnetic_order": "none"}, "notes_on_the_results": {"notes": ["Those differ slightly, which adds to the error of any difference between the runs, and can by itself fail a check.", "The field's first k-mesh was too coarse, so HSE06's response is from a finer one.", "Where the gap without exact exchange is narrow or closed, as it is here, HSE06's electronic permittivity can be far off."]}, "run_times": {"this_property": ["HSE06 single point (7 atoms, 4×4×4 k-mesh): 20 s on 16 vCPUs (AMD EPYC).", "HSE06 DFPT permittivity and Born charges with their ground state (7 atoms, 4×4×4 k-mesh): 7.8 min on 16 vCPUs (AMD EPYC).", "r²SCAN DFPT permittivity and Born charges with their ground state (7 atoms, 4×4×4 k-mesh): 2.7 min on 4 vCPUs (AMD EPYC).", "r²SCAN DFPT permittivity and Born charges with their ground state (7 atoms, 128 k-points, 432-point k-mesh for the density and further k-points of its own for the field's response): 56 s on 16 vCPUs (AMD EPYC).", "HSE06 DFPT permittivity and Born charges with their ground state (7 atoms, 245 k-points, further k-points of its own for the field's response): 2.5 min on 32 vCPUs (AMD EPYC).", "Together these used 3.9 vCPU-hours."]}}